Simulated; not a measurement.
{"material": "amorphous Hf₀.₉Al₀.₁O₁.₉₅ on Ge", "family": "amorphous insulators on silicon, germanium and other cubic channels", "design": {"channel": "Ge", "host": "Hf", "guest": "Al", "share": 0.1, "nitrogen": 0}, "what": "one cell of amorphous Hf₀.₉Al₀.₁O₁.₉₅", "formula": "Al4Hf31O68", "method": "Quenched from the melt with the learned potential PET-MAD, which also gave the vibrations, and relaxed with its cell in r²SCAN (our DFT code). The gap with vibrations is from one snapshot, so its difference from the gap at rest is noisy. A gap is at Γ. It passes over one filled level for every 20 anions, and up to as many empty ones that are spread over fewer than ten atoms. The optical permittivity is from r²SCAN in VASP.", "check_against_measurements": {"summary": "This method failed its check, against internal photoemission from one group on 12 channels and photoemission from seven groups on silicon. Between channels, a change in the insulator's conduction edge over the channel's valence edge was 0.68 eV off (root mean square), where 0.5 was allowed and predicting no change gives 0.70. A change of insulator was 0.69 eV off for electrons, against 0.64, and 0.87 for holes, against 0.92. Without silica, both were about twice as far off as predicting no change. Against internal photoemission, the conduction edges of insulators other than silica lay 0.5 eV too low on silicon, on average, and 0.5 eV too high on germanium. Barriers for holes were 0.7 eV too high on average, and Al₂O₃'s and HfO₂'s on silicon 0.9 to 2.3 eV too high. Nine of the alloy channels weren't compared, SiGe among them. The channel's gap, which the barrier for electrons subtracts, is unchecked, as are the density, the permittivity and the bonds.", "properties": {}}, "caveats": ["By our own rule, a cell is partly crystallised if its cations' strongest Bragg peak is over half a perfect crystal's. Glassy ones have 0.15 to 0.4 of it, and some lie between.", "The hybrid's gaps of these glasses can miss those of real films by about 2 eV either way. Silica's is 9.9 eV against a measured 8.9 (Afanas'ev and Stesmans, 2000)."], "quench_ps": 14.1, "partly_crystallised": false, "density_g_cm3": 8.626, "optical_permittivity_zz": 4.134, "gap_ev": {"r2scan": 4.695, "hse06": 5.797, "dielectric_dependent_pbe0": 6.482, "dielectric_dependent_pbe0_with_vibrations": 6.07}, "cations": {"Al": {"anions_around": 4.75, "median_bond_angstrom": 1.837}, "Hf": {"anions_around": 6.419, "median_bond_angstrom": 2.112}}, "largest_force_left_ev_angstrom": 0.04, "structure_from_learned_potential": {"lattice_angstrom": [[10.914, 0.0, 0.0], [0.0, 10.914, 0.0], [0.0, 0.0, 10.914]], "sites_fractional": [["O", 0.6304, 0.6241, 0.4966], ["Hf", 0.9195, 0.5708, 0.6709], ["Hf", 0.4341, 0.7458, 0.6278], ["Hf", 0.2143, 0.8952, 0.0473], ["O", 0.8133, 0.3795, 0.8886], ["O", 0.3704, 0.8062, 0.1208], ["O", 0.6336, 0.1779, 0.0859], ["Hf", 0.9745, 0.107, 0.1161], ["Hf", 0.246, 0.214, 0.9902], ["Hf", 0.4518, 0.4439, 0.1836], ["O", 0.4125, 0.5384, 0.6459], ["O", 0.3826, 0.2878, 0.0978], ["Hf", 0.3439, 0.035, 0.7545], ["Hf", 0.8041, 0.2741, 0.7303], ["O", 0.1406, 0.3046, 0.8448], ["O", 0.7872, 0.8074, 0.434], ["O", 0.2436, 0.9362, 0.8658], ["O", 0.2072, 0.7165, 0.9679], ["Hf", 0.7174, 0.3138, 0.1837], ["O", 0.9503, 0.1592, 0.7436], ["Hf", 0.5565, 0.7861, 0.0897], ["Al", 0.996, 0.1331, 0.4114], ["O", 0.3542, 0.2114, 0.8318], ["O", 0.2417, 0.377, 0.6164], ["O", 0.0444, 0.901, 0.7017], ["O", 0.0054, 0.4438, 0.3208], ["O", 0.7489, 0.5787, 0.765], ["Hf", 0.7453, 0.9568, 0.331], ["O", 0.8807, 0.0254, 0.4617], ["Hf", 0.0262, 0.6341, 0.3401], ["O", 0.0978, 0.9724, 0.1757], ["O", 0.9077, 0.5774, 0.4798], ["Hf", 0.7044, 0.6577, 0.3346], ["O", 0.5485, 0.293, 0.2705], ["O", 0.8552, 0.7486, 0.6673], ["O", 0.989, 0.2621, 0.5116], ["O", 0.885, 0.2873, 0.1077], ["Hf", 0.9381, 0.6751, 0.0417], ["O", 0.6608, 0.8471, 0.9394], ["O", 0.31, 0.483, 0.9], ["O", 0.6739, 0.8146, 0.2292], ["O", 0.313, 0.0628, 0.0806], ["Hf", 0.3707, 0.3914, 0.7664], ["O", 0.5555, 0.6695, 0.7485], ["O", 0.0029, 0.8334, 0.9449], ["O", 0.6181, 0.4349, 0.0834], ["Al", 0.1313, 0.8961, 0.3167], ["O", 0.8545, 0.0139, 0.2091], ["O", 0.4746, 0.1089, 0.5814], ["Al", 0.3324, 0.6159, 0.9889], ["O", 0.5271, 0.6374, 0.2409], ["O", 0.2202, 0.1192, 0.6312], ["Hf", 0.3255, 0.702, 0.2824], ["O", 0.3773, 0.4301, 0.3438], ["O", 0.3158, 0.5627, 0.1428], ["O", 0.8928, 0.6857, 0.2233], ["O", 0.3889, 0.6785, 0.4607], ["O", 0.5956, 0.0568, 0.3365], ["O", 0.3507, 0.9148, 0.6086], ["Hf", 0.3167, 0.4988, 0.4908], ["O", 0.9747, 0.3967, 0.719], ["O", 0.5984, 0.8646, 0.6359], ["O", 0.1467, 0.7513, 0.2211], ["O", 0.7681, 0.6433, 0.0013], ["O", 0.5407, 0.9743, 0.094], ["Hf", 0.9974, 0.4087, 0.9203], ["Hf", 0.6064, 0.5098, 0.6327], ["Hf", 0.1028, 0.2603, 0.667], ["Hf", 0.9603, 0.9966, 0.8433], ["O", 0.3017, 0.7271, 0.7449], ["O", 0.6821, 0.1683, 0.8185], ["Hf", 0.7026, 0.778, 0.7674], ["Hf", 0.8618, 0.392, 0.4305], ["O", 0.8454, 0.0538, 0.978], ["Hf", 0.6499, 0.5212, 0.9238], ["O", 0.0206, 0.2066, 0.2709], ["Hf", 0.6263, 0.0466, 0.6786], ["O", 0.3847, 0.1474, 0.355], ["O", 0.1126, 0.3057, 0.0711], ["Hf", 0.3051, 0.0353, 0.4721], ["O", 0.7509, 0.4782, 0.2981], ["O", 0.1978, 0.5889, 0.3835], ["Hf", 0.1323, 0.7496, 0.7925], ["O", 0.5132, 0.0118, 0.825], ["O", 0.5555, 0.4127, 0.7996], ["O", 0.0868, 0.0817, 0.9632], ["O", 0.7625, 0.2533, 0.3595], ["O", 0.7749, 0.4148, 0.5988], ["O", 0.7066, 0.1813, 0.5829], ["Hf", 0.6597, 0.0416, 0.9602], ["O", 0.1234, 0.033, 0.4201], ["O", 0.7882, 0.9578, 0.7527], ["O", 0.9989, 0.5039, 0.0841], ["Hf", 0.5691, 0.2181, 0.4481], ["Hf", 0.4692, 0.1278, 0.1841], ["Al", 0.0156, 0.3597, 0.1863], ["O", 0.0424, 0.805, 0.425], ["O", 0.9959, 0.5912, 0.8664], ["O", 0.2937, 0.886, 0.3533], ["O", 0.5248, 0.3694, 0.5376], ["O", 0.5007, 0.6317, 0.9844], ["O", 0.0822, 0.6464, 0.6511], ["Hf", 0.9302, 0.8685, 0.5504]]}, "structure_after_r2scan": {"lattice_angstrom": [[10.829, -0.242, -0.25], [-0.242, 10.928, 0.159], [-0.25, 0.159, 10.959]], "sites_fractional": [["O", 0.616, 0.6086, 0.5076], ["Hf", 0.9185, 0.5703, 0.6625], ["Hf", 0.4326, 0.7356, 0.6453], ["Hf", 0.2013, 0.8957, 0.0493], ["O", 0.904, 0.3213, 0.8985], ["O", 0.3639, 0.8134, 0.1227], ["O", 0.6271, 0.191, 0.0873], ["Hf", 0.9833, 0.1265, 0.1118], ["Hf", 0.2494, 0.2057, 0.9863], ["Hf", 0.4437, 0.4484, 0.1836], ["O", 0.4083, 0.5344, 0.6496], ["O", 0.3765, 0.2909, 0.1014], ["Hf", 0.3491, 0.0352, 0.7554], ["Hf", 0.8157, 0.2911, 0.7407], ["O", 0.1634, 0.2916, 0.8208], ["O", 0.7727, 0.8018, 0.448], ["O", 0.2437, 0.9311, 0.8642], ["O", 0.1869, 0.7151, 0.9733], ["Hf", 0.7123, 0.3279, 0.1887], ["O", 0.9525, 0.1576, 0.7301], ["Hf", 0.549, 0.7968, 0.1007], ["Al", 0.9883, 0.1234, 0.3842], ["O", 0.3625, 0.2044, 0.8394], ["O", 0.2321, 0.3775, 0.6022], ["O", 0.0324, 0.912, 0.7069], ["O", 0.9971, 0.453, 0.3041], ["O", 0.7446, 0.4693, 0.7836], ["Hf", 0.7539, 0.9573, 0.3406], ["O", 0.8901, 0.0083, 0.4795], ["Hf", 0.0211, 0.6406, 0.32], ["O", 0.0904, 0.9774, 0.1691], ["O", 0.9108, 0.5872, 0.4687], ["Hf", 0.6878, 0.6554, 0.3518], ["O", 0.5438, 0.2957, 0.2737], ["O", 0.8308, 0.7285, 0.681], ["O", 0.988, 0.2535, 0.488], ["O", 0.8757, 0.2932, 0.1309], ["Hf", 0.9523, 0.6704, 0.0152], ["O", 0.6546, 0.8573, 0.9591], ["O", 0.27, 0.4845, 0.8979], ["O", 0.6876, 0.8168, 0.2319], ["O", 0.3146, 0.0597, 0.0835], ["Hf", 0.3399, 0.388, 0.7686], ["O", 0.5814, 0.6463, 0.7616], ["O", 0.0078, 0.8403, 0.9387], ["O", 0.6109, 0.4533, 0.0866], ["Al", 0.1271, 0.9021, 0.3107], ["O", 0.8832, 0.0544, 0.2546], ["O", 0.4741, 0.0917, 0.5869], ["Al", 0.3168, 0.6205, 0.9807], ["O", 0.5175, 0.6522, 0.2494], ["O", 0.2263, 0.118, 0.6269], ["Hf", 0.3223, 0.7081, 0.2836], ["O", 0.3874, 0.444, 0.3481], ["O", 0.3093, 0.5639, 0.1381], ["O", 0.9011, 0.6824, 0.1843], ["O", 0.3833, 0.6871, 0.471], ["O", 0.6061, 0.0539, 0.3462], ["O", 0.3339, 0.8987, 0.6209], ["Hf", 0.3144, 0.5025, 0.4868], ["O", 0.9954, 0.404, 0.6951], ["O", 0.5854, 0.859, 0.6652], ["O", 0.1466, 0.7609, 0.2114], ["O", 0.7775, 0.6543, 0.9391], ["O", 0.545, 0.9818, 0.1088], ["Hf", 0.0553, 0.4195, 0.8986], ["Hf", 0.6035, 0.4846, 0.6404], ["Hf", 0.0964, 0.2446, 0.6429], ["Hf", 0.9578, 0.0066, 0.8428], ["O", 0.3078, 0.7087, 0.7729], ["O", 0.6929, 0.1747, 0.8221], ["Hf", 0.7077, 0.7849, 0.7977], ["Hf", 0.8689, 0.3941, 0.4263], ["O", 0.8478, 0.0497, 0.9932], ["Hf", 0.623, 0.5312, 0.9186], ["O", 0.0537, 0.2212, 0.262], ["Hf", 0.632, 0.0478, 0.6876], ["O", 0.3932, 0.1381, 0.3598], ["O", 0.1105, 0.2996, 0.0551], ["Hf", 0.3045, 0.026, 0.4764], ["O", 0.7415, 0.4889, 0.3033], ["O", 0.1941, 0.5909, 0.3742], ["Hf", 0.1367, 0.766, 0.7894], ["O", 0.5181, 0.0176, 0.8341], ["O", 0.5187, 0.4121, 0.8198], ["O", 0.093, 0.0813, 0.9621], ["O", 0.7562, 0.2608, 0.3634], ["O", 0.7809, 0.4207, 0.5825], ["O", 0.7101, 0.1789, 0.5861], ["Hf", 0.6594, 0.0535, 0.9716], ["O", 0.1253, 0.0345, 0.4106], ["O", 0.7843, 0.9572, 0.7691], ["O", 0.0197, 0.5041, 0.0629], ["Hf", 0.572, 0.2129, 0.4506], ["Hf", 0.4688, 0.1291, 0.1894], ["Al", 0.0231, 0.3684, 0.1745], ["O", 0.0254, 0.8093, 0.4015], ["O", 0.0107, 0.6006, 0.838], ["O", 0.2902, 0.8852, 0.3551], ["O", 0.5166, 0.3494, 0.5517], ["O", 0.4859, 0.6439, 0.9858], ["O", 0.0608, 0.695, 0.6285], ["Hf", 0.9352, 0.8412, 0.5535]]}, "run_times": ["r²SCAN and HSE06 on the channel's crystal in our DFT code (8 atoms): 44 s on 16 vCPUs (Intel Xeon).", "melt, quench and vibrations of the glass with PET-MAD, 6 runs (103 atoms): 2,058 to 2,235 s each on 4 vCPUs (AMD EPYC).", "r²SCAN relaxation of the glass in our DFT code, 6 runs (103 atoms): 117 to 565 s each on 16 vCPUs (AMD EPYC, Intel Xeon).", "levels of the glass in our DFT code, once with HSE06 and twice with dielectric-dependent PBE0, 6 runs (103 atoms): 446 to 1,844 s each on 16 vCPUs (AMD EPYC, Intel Xeon).", "melt and quench of the insulator on the channel with PET-MAD, 10 runs (228 atoms): 587 to 1,546 s each on 16 vCPUs (AMD EPYC, Intel Xeon).", "r²SCAN relaxation of the stack in our DFT code, 10 runs (228 atoms): 401 to 792 s each on 16 vCPUs (AMD EPYC, Intel Xeon)."]}